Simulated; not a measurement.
{"formula": "Bi2Mo3O12", "space_group": "P2_1/c", "property": "point defect", "of": {"defect": "interstitial H"}, "method": {"name": "HSE06 supercell at one k-point, with the atoms held where r²SCAN left them after a search in PBEsol, and corrected for its size", "program": "VASP 6.6.1, with our DFT code for the band gap and the permittivities, and pydefect 0.10.1 for the correction", "known_error": "Hydrogen's levels were 0.09 eV from measured ones on average in eight semiconductors, though in wide gaps it came out deep where a shallow state is also seen."}, "notes": ["Charges from +1 to −1 were calculated, in a supercell of 136 atoms whose images lie 12.0 Å apart. There, at one mean-value k-point, away from Γ, VASP relaxed eleven defect structures with PBEsol, and then, with r²SCAN, the best at each charge that the defect held. A relaxation stops, often at its first step in the second functional, once it is predicted to gain under 4 meV more in the first or 8 meV in the second, and that gain is counted. One that runs out of steps may have up to 50 meV left. The size correction (after Kumagai and Oba) uses a static permittivity of 18 to 37 by axis.", "Only its likeliest places were calculated, so a lower one may have been missed. Only the nearest neighbours are listed, so longer bonds may be left out.", "In such a compound of Bi and Mo, HSE06's gap may be too wide as well as too narrow, and the levels' depths err with it.", "The remaining notes are on the crystal's structure and ground state.", "With spin–orbit coupling a gap in r²SCAN is usually too narrow, so it needn't be nearer the real one than the gap without."], "caution": "Some of these results are doubtful; see the notes after them.", "structure": {"cell": {"a": 7.709, "b": 11.463, "c": 11.951, "beta": 114.61}, "sites": [["Bi", "4e", 0.09, 0.1294, 0.4181], ["Bi", "4e", 0.2634, 0.6329, 0.7562], ["Mo", "4e", 0.0435, 0.6139, 0.4191], ["Mo", "4e", 0.2601, 0.1321, 0.8006], ["Mo", "4e", 0.4241, 0.6501, 0.1073], ["O", "4e", 0.0444, 0.2087, 0.8007], ["O", "4e", 0.0606, 0.0542, 0.2394], ["O", "4e", 0.1276, 0.2108, 0.0783], ["O", "4e", 0.1345, 0.5493, 0.5777], ["O", "4e", 0.1564, 0.0584, 0.6603], ["O", "4e", 0.2219, 0.6962, 0.1489], ["O", "4e", 0.2319, 0.7043, 0.4328], ["O", "4e", 0.2962, 0.5606, 0.9791], ["O", "4e", 0.3035, 0.0289, 0.9111], ["O", "4e", 0.3754, 0.2069, 0.4284], ["O", "4e", 0.4568, 0.0503, 0.2799], ["O", "4e", 0.4881, 0.185, 0.7973]], "relaxed_in": "r²SCAN", "starting_structure": "a calculated one from the Materials Project"}, "values": {"host_band_gap_eV": 3.68, "stable_charges": [1, 0], "transition_levels": [{"charges": "+1/0", "above_valence_band_eV": 2.87, "below_conduction_band_eV": 0.82}]}, "ground_state": {"method": "r²SCAN", "program": "our DFT code", "energy_above_hull_meV_per_atom": 0, "magnetic_order": "none"}, "notes_on_the_results": {"notes": ["VASP then ran HSE06 on three of the defect's structures and on the perfect cell, with the atoms held. Those are the states that were stable in r²SCAN or might become so, and the hybrid hasn't tested any other charge. The valence-band top is the perfect cell's highest level, moved by r²SCAN's step from its k-point to the true top, and the gap of 3.7 eV is HSE06's by our DFT code. These values leave out spin–orbit coupling, which narrows the ground state's gap by 0.17 eV.", "As the Fermi level rises through the gap, the defect's charge goes from +1 to 0. (+1/0) lies 2.87 eV above the valence-band top and 0.82 eV below the conduction-band bottom. No negative state was found to be stable in the gap.", "Counting from the valence-band top, the study from r²SCAN's energies, in the same gap, has (+1/0) at 2.87 eV.", "At a charge of +1, it has 2 O at 1.10 to 1.30 Å. At a charge of 0, with one unpaired electron and 78% of the atoms' spin on one Mo, it has 1 O at 0.98 Å, and one O atom has moved 0.9 Å off its site.", "At a charge of 0, HSE06 leaves a force of 0.7 eV/Å, net of any in the perfect cell, on an atom, so that state might gain up to some tenths of an eV by relaxing.", "Another form of this crystal is 1 meV per atom lower, so this one may be unstable to a distortion that this supercell can't hold.", "The remaining notes are on the crystal's structure and ground state.", "The ground state's band edges weren't searched for again with spin–orbit coupling, so its gap with that may be too wide.", "Without spin–orbit coupling, a wide gap in r²SCAN of an oxide of Bi is typically within about 10% of the measured edge of absorption."]}, "run_times": {"this_property": ["Our DFT code, r²SCAN single point (68 atoms, 12 k-points): 19 s on 16 vCPUs (AMD EPYC).", "Our DFT code, HSE06 single point with band energies (68 atoms, 6 k-points, bands at 3 k-points): 7.0 min on 32 vCPUs (AMD EPYC).", "Our DFT code, r²SCAN single point with band energies (68 atoms, 24 k-points, bands at 4 k-points): 31 s on 16 vCPUs (AMD EPYC).", "Our DFT code, r²SCAN DFPT Γ-point phonons, permittivity and Born charges with their ground state (68 atoms, 20 k-points, further k-points of its own for the field's response): 13 min on 16 vCPUs (AMD EPYC).", "pydefect, finite-size charge corrections, 13 runs: 2 to 4 s each on 4 vCPUs, summing to 38 s.", "Its runs, timed or not, include those on the perfect crystal, and the semilocal search for the defect's structures."]}}